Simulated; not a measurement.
{"formula": "Ca3Ni2Ga4", "space_group": "C2/m", "property": "electric field gradients and quadrupole couplings", "method": {"name": "r²SCAN", "program": "our DFT code", "known_error": "In our tests on 74 crystals, 83 quadrupole couplings of various elements lay typically 10% from the measured ones, and within 25% four times in five, though small ones can be far off."}, "notes": ["The gradients are for atoms at rest. Vzz is the tensor's principal value of largest size. A coupling is the size of eQVzz/h, for the isotope's tabulated quadrupole moment Q (Stone, IAEA, INDC(NDS)-0833, 2021). A site's number counts its element's sites in the structure's order.", "The gradient at Ni is less sure than the known error says. In our repeats of gradients over 0.3 × 10²¹ V/m² that passed our other checks, our DFT code's and VASP's sizes differed by over a quarter at 17 of 48 sites of Ni and 12 of 44 of Ir, against 4% of all others."], "caution": "Some of these results are doubtful; see the notes after them.", "structure": {"cell": {"a": 10.788, "b": 4.265, "c": 8.178, "beta": 103.88}, "sites": [["Ca", "2a", 0, 0, 0], ["Ca", "4i", 0.3885, 0, 0.308], ["Ni", "4i", 0.3053, 0, 0.6363], ["Ga", "4i", 0.1167, 0, 0.4108], ["Ga", "4i", 0.2751, 0, 0.918]], "relaxed_in": "r²SCAN", "starting_structure": "a calculated one from the Alexandria database"}, "values": {"sites": {"Ca1": {"Vzz_1e21_V_per_m2": -2.1, "asymmetry": 0.6, "isotope": "43Ca", "quadrupole_coupling_size_MHz": 2.07, "highest_NQR_line_MHz": 0.426}, "Ca2": {"Vzz_1e21_V_per_m2": 0.45, "asymmetry": 0.47, "isotope": "43Ca", "quadrupole_coupling_size_MHz": 0.445, "highest_NQR_line_MHz": 0.093}, "Ni": {"Vzz_1e21_V_per_m2": -2.26, "asymmetry": 0.65, "isotope": "61Ni", "quadrupole_coupling_size_MHz": 8.84, "highest_NQR_line_MHz": 4.72}, "Ga1": {"Vzz_1e21_V_per_m2": 8.43, "asymmetry": 0.74, "Vzz_axis": "at 69° to its shortest bond (to Ni)", "isotope": "69Ga", "quadrupole_coupling_size_MHz": 34.9, "highest_NQR_line_MHz": 18.9}, "Ga2": {"Vzz_1e21_V_per_m2": -4.74, "asymmetry": 0.28, "Vzz_axis": "at 18° to its shortest bond (to Ni)", "isotope": "69Ga", "quadrupole_coupling_size_MHz": 19.6, "highest_NQR_line_MHz": 9.93}}}, "ground_state": {"method": "r²SCAN", "program": "our DFT code", "energy_above_hull_meV_per_atom": 49, "magnetic_order": "none"}, "notes_on_the_results": {"notes": ["By Löwdin's projections, Ga1's p orbital along the axis of Vzz holds 0.73 electrons, and the two across it 0.87 each on average; Ga2's p orbital along the axis of Vzz holds 0.88 electrons, and the two across it 0.82 each on average. These counts move charge from anions to cations, so they compare only between sites with like neighbours, and to about 0.03 electron. In our tests an imbalance of under 0.2 electron followed the gradient poorly.", "At Ca1, Ca2 and Ni, a coarser mesh of k-points may change the gradient by up to a quarter, or by 0.04 × 10²¹ V/m² where it is small."]}, "run_times": {"this_property": ["Our DFT code, r²SCAN single point with electric field gradients, 2 runs (9 atoms): 25 s (1,176 k-points) and 41 s (2,400 k-points) on 16 vCPUs (AMD EPYC).", "Our DFT code, r²SCAN single point (9 atoms, 480 k-points): 14 s on 16 vCPUs (AMD EPYC).", "Together these used 21 vCPU-minutes."]}}